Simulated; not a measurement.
{"formula": "NbNiRuGa", "space_group": "I-4m2", "property": "orbital make-up of the electronic states", "method": {"name": "r²SCAN, with Löwdin's projections of the states", "program": "our DFT code", "known_error": "In our tests on 61 crystals, our DFT code and VASP agreed within 0.05 eV on a centre and 1 point on a share nine times in ten, but another choice of orbitals often changes a share by 10 to 60% of itself, and typically moves a centre by 0.1 eV, or by 0.3 for an early metal's d and 0.7 for a metal's p."}, "notes": ["Our DFT code projects the states on free atoms' orbitals, made orthogonal by Löwdin's method, and our own script averages over energy, so counts and shares are approximate.", "A shell's centre is the mean energy of the middle 80% of its filled states, over all its element's atoms, and its marks are the means around their 10% and 90% points. Its count includes its share of the bonds, so a formally empty shell has one too.", "Energies are from the Fermi level, and states are counted down to −12 eV, or −17 for Nb 4d, Ga 4s and Ga 4p. A shell may have gaps between its marks, so its centre is a mean and needn't be a level. Weight in a distant band can pull a mark far out, and the centre too.", "Densities of states are of both spins, and are converged to about 5%, except beside narrow peaks and in dips. Those at the Fermi level are averaged over about 0.1 eV, so beside a steep edge they take in its tail.", "The rest of the states lies in shells that aren't named, such as most elements' outer s, or in no orbital, as between the atoms. Most metals' empty p shells aren't projected on, so their neighbours' counts and shares take in part of that weight."], "values": {"filled_shells": {"Nb 4d": {"electrons_per_atom": 4.2, "centre_eV": -3.14, "lower_mark_eV": -5.9, "upper_mark_eV": -0.9}, "Ni 3d": {"electrons_per_atom": 8.8, "centre_eV": -2.31, "lower_mark_eV": -3.8, "upper_mark_eV": -1.1}, "Ru 4d": {"electrons_per_atom": 7.4, "centre_eV": -2.77, "lower_mark_eV": -4.9, "upper_mark_eV": -1.1}, "Ga 4s": {"electrons_per_atom": 1.1, "centre_eV": -7.72, "lower_mark_eV": -9.0, "upper_mark_eV": -3.0}, "Ga 4p": {"electrons_per_atom": 2.4, "centre_eV": -3.76, "lower_mark_eV": -5.9, "upper_mark_eV": -1.0}}, "states_at_the_fermi_level_per_eV_per_atom": 0.19, "mean_states_per_eV_per_atom_in_ranges_from_the_fermi_level": {"−1.5 to 0 eV": 0.75, "−0.3 to 0 eV": 0.38, "0 to 0.3 eV": 0.54, "0 to 1.5 eV": 0.65}, "shares_at_the_fermi_level_percent": {"Nb 4d": 36, "Ni 3d": 33, "Ru 4d": 14, "Ga 4p": 12, "the rest": 5}, "states_at_the_fermi_level_per_eV_per_atom_of_its_element": {"Nb 4d": 0.27, "Ni 3d": 0.25, "Ru 4d": 0.1, "Ga 4s": 0.002, "Ga 4p": 0.088}}, "structure": {"cell": {"a": 3.938, "c": 7.185}, "sites": [["Nb", "2a", 0, 0, 0], ["Ni", "2c", 0, 0.5, 0.25], ["Ru", "2d", 0, 0.5, 0.75], ["Ga", "2b", 0, 0, 0.5]], "relaxed_in": "r²SCAN", "starting_structure": "a calculated one from the Alexandria database"}, "ground_state": {"method": "r²SCAN", "program": "our DFT code", "energy_above_hull_meV_per_atom": 97, "magnetic_order": "none"}, "notes_on_the_results": {"notes": ["Within 1.5 eV of the Fermi level the density of states, per eV and atom and averaged over about 0.1 eV, is highest (2.03) at the lower end of that range. Within 1.5 eV of the Fermi level it is lowest (0.17) at +0.05 eV."]}, "run_times": {"this_property": ["Our DFT code, r²SCAN single point with density of states (4 atoms, 10×10×10 k-mesh, 19×19×19 k-mesh for the density of states): 42 s on 4 vCPUs (AMD EPYC)."]}}